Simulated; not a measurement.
{"formula": "Ag2Te", "space_group": "P2_1/c", "property": "the electronic and static permittivities, Born charges and optical vibrations at Γ", "method": {"name": "the dielectric response, starting from the crystal as relaxed in BLYP", "program": "our DFT code", "run_in": "BLYP", "as_run": ["Our DFT code calculated the response to a field and the vibrations at Γ by perturbation theory in BLYP, for the relaxed crystal."], "by_quantity": ["birefringence: BLYP, of the electrons alone, at long wavelengths; in size", "refractive index: BLYP, of the electrons alone, at long wavelengths"], "in_general": "Perturbation theory gives the electronic permittivity and, except in most magnets, the Born charges. Where it can't take the ground state's functional, another stands in. Harmonic vibrations give the ions' part. Against measurements, r²SCAN's electronic permittivity was typically 5% off (HSE06's 2%), at worst 31% high or 66% low, and the top frequency 3%. Across 120 crystals, r²SCAN's static permittivity was typically 4% off below 20, and 21% above. Our DFT code gives the electrons' response and force constants. A repeat uses VASP. Our own scripts take slopes where runs give only forces or Berry phases, impose symmetry and sum rules, find the modes, and apply Gonze and Lee's formulas."}, "notes": ["Our DFT code calculated the response to a field and the vibrations at Γ by perturbation theory in BLYP, for the relaxed crystal."], "structure": {"cell": {"a": 14.111, "b": 6.296, "c": 9.039, "beta": 115.02}, "sites": [["Ag", "4e", -0.0041, 0.2243, 0.2474], ["Ag", "4e", 0.1632, 0.7499, 0.1078], ["Te", "4e", 0.177, -0.0081, 0.3669]], "relaxed_in": "BLYP", "starting_structure": "a measured one from the Crystallography Open Database"}, "values": {"electronic_permittivity": 3.2, "static_permittivity": 3.4, "refractive_index": 1.788, "birefringence": 0.599, "lowest_optical_vibration_at_Γ_in_cm⁻¹": 26, "highest_vibration_at_Γ_without_the_longitudinal_shift_in_cm⁻¹": 185, "highest_vibration_at_Γ_with_the_longitudinal_shift_in_cm⁻¹": 185}, "notes_on_the_results": {"notes": ["Electronic permittivity ε∞, with the ions held: 3.56 along b, and from 1.99 to 4.04 in the plane of a and c, with a mean of 3.20. Well below the gap and above the vibrations, the mean gives a refractive index of 1.788, and the birefringence is 0.599. Light that passes straight through the layers has indices of 1.886 and 2.011, which differ by 0.125.", "Born charges in e, as means over directions: Ag1 +0.35 (principal values +0.01, +0.15 and +0.90), Ag2 +0.41 (principal values −0.06, +0.03 and +1.25), Te −0.76 (principal values −1.11, −0.89 and −0.29).", "Static permittivity, with the ions free and the cell held: 3.78 along b, and from 2.01 to 4.27 in the plane of a and c, with a mean of 3.35. For a field straight across the layers it is 2.01. Of the 0.15 that the ions add to the mean, 0.06 comes from the vibration at 179 cm⁻¹ (kinetic energy 63% Ag and 37% Te), 0.04 from that at 180 cm⁻¹ (67% Ag and 33% Te) and 0.02 from that at 41 cm⁻¹ (95% Ag). The polar vibrations' mean frequency, weighted by what each adds and taken over inverse squares, is 85 cm⁻¹. That leaves out those under 41 cm⁻¹, which together add under 0.01.", "Optical vibrations at Γ, without the longitudinal shift, run from 26 to 185 cm⁻¹, and number 33. The lowest one's kinetic energy is 53% Ag and 47% Te, and the highest one's 70% Ag and 30% Te. With the field that a long polar wave brings, the polar vibrations reach 183 cm⁻¹ at most, so the highest frequency is still the 185 of one that isn't polar."]}, "run_times": {"this_calculation": ["Our DFT code, BLYP DFPT Γ-point phonons, permittivity and Born charges with their ground state (12 atoms, 24 k-points, 192-point k-mesh for the field's response in a reduced basis, cell with vacuum): 6.4 min on 16 vCPUs (AMD EPYC)."]}}